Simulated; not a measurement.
{"formula": "CeNiGa6", "space_group": "P4/mmm", "property": "plasma frequency and Fermi velocity", "method": {"name": "r²SCAN", "program": "The DFT code and BoltzTraP2 26.3.1", "known_error": "In our tests on 28 metals, its plasma frequencies missed the measured ones by 13% in the median and were mostly too high, most of all in the magnets Fe and FeSn, at 1.7 and 2.6 times the measured."}, "notes": ["BoltzTraP2 interpolated the bands from 1224 irreducible k-points. The sums over the Fermi surface are at 300 K, without spin–orbit coupling. The plasma frequency is Drude's, unscreened. All electrons are taken to have one mean free path λ, which isn't calculated. Correlations that make electrons heavier are left out.", "These are the figures of the magnetic order that is given, and can change much with that order.", "Where Ce's 4f states lie at the Fermi level, their correlation can make the real velocity and plasma frequency far lower.", "The remaining notes are on the crystal's structure and ground state.", "r²SCAN leaves the 4f electron of trivalent Ce at the Fermi level, which can make an insulator a metal. A partly filled 4f shell has several states in r²SCAN, and a calculation can end in one that is up to 0.1 eV per atom above the lowest.", "r²SCAN can give a metal moments that are too large, or that the real one lacks, and can choose the wrong order."], "caution": "The crystal's structure or ground state is in some doubt; see the notes after the results.", "values": {"plasma_frequency_eV": 4.04, "rms_fermi_velocity_1e5_m_per_s": 5.49, "resistivity_times_mean_free_path_1e-16_ohm_m2": 18.1, "lowest_plasma_frequency_eV": 3.14, "highest_plasma_frequency_eV": 4.42, "resistivity_times_mean_free_path_along_best_axis_1e-16_ohm_m2": 15.9, "resistivity_times_mean_free_path_along_worst_axis_1e-16_ohm_m2": 25.3}, "structure": {"cell": {"a": 4.253, "c": 7.821}, "sites": [["Ce", "1a", 0, 0, 0], ["Ni", "1b", 0, 0, 0.5], ["Ga", "2h", 0.5, 0.5, 0.1527], ["Ga", "4i", 0, 0.5, 0.3362]], "relaxed_in": "r²SCAN", "starting_structure": "a calculated one from the Materials Project"}, "ground_state": {"method": "r²SCAN", "program": "dft", "energy_above_hull_meV_per_atom": 0, "magnetic_order": "antiferromagnetic", "kind_of_order_is_decided_in_this_method": false}, "notes_on_the_results": {"notes": ["The plasma frequency is 4.42 eV in the ab plane and 3.14 along c, with a root mean square of 4.04. On their own k-mesh, these sums have 0.37 states per eV and atom at the Fermi level.", "The resistivity times λ is 15.9 × 10⁻¹⁶ Ω m² in the ab plane and 25.3 along c, with a harmonic mean of 18.1.", "The remaining notes are on the crystal's structure and ground state.", "The magnetic order is undecided, since the states that were compared may fill their orbitals differently."]}, "run_times": {"this_property": ["r²SCAN single point with band energies, 10 runs (16 atoms, 320 k-points, spin-polarised): from 60 s (bands at 84 k-points) to 5.9 min (bands at 612 k-points) on 16 vCPUs (AMD EPYC), summing to 26 min.", "BoltzTraP2, band interpolation and Boltzmann transport, 5 runs (16 atoms, 18 bands): from 5 s (39 irreducible k-points) to 18 s (1,224 irreducible k-points) on 4 vCPUs (Intel Xeon), summing to 48 s.", "Together these used 6.9 vCPU-hours."]}}